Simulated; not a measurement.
{"formula": "SrHoAgTe3", "space_group": "P2_1/m", "property": "relaxed structure and formation energy", "method": {"name": "r²SCAN+rVV10", "program": "our DFT code"}, "notes": ["A learned potential took the relaxation's first steps, and DFT finished it. No distortion of lower symmetry was looked for, except any that an order of spins or orbitals brings, so the crystal may be unstable against one.", "The values with spin–orbit coupling rest on a further run, with no atom moved. All the others leave it out. In our tests on six compounds, our DFT code and VASP differed by 0.01 eV per atom on average in the coupling's effect on the formation energy.", "The hull is built from a list of measured and predicted phases of these elements, in the same method. Most of those were relaxed by a learned potential and then loosely by DFT, which in a few left the potential's cell as it was.", "A label such as Te1 counts that element's sites, in the structure's order.", "Ho is calculated as trivalent, with its 4f electrons held in the core, so their moment and levels are left out. Its PAW file is pslibrary's, regenerated with an added f projector that was set by agreement with VASP.", "Holding 4f in the core leaves false steps in formation energy from one lanthanide to the next. The energy above the hull mostly cancels these steps. A frozen 4f shell overstates the lanthanides' contraction. In our r²SCAN tests against measured cells, insulators' volumes were typically 2% too large with Pr or Nd and 1 to 2% too small with Dy to Tm, against 0.5% too large with Y, La or Lu.", "r²SCAN+rVV10 puts Cu's and Ag's filled d levels too high, so such a compound's gap is typically 0.6 to 1.1 eV too narrow, and can close.", "With spin–orbit coupling a gap in r²SCAN+rVV10 is usually too narrow, so it needn't be nearer the real one than the gap without.", "Its values with spin–orbit coupling are our DFT code's without it, plus the changes that VASP finds in r²SCAN, since our DFT code can't add it with our PAW files that hold 4f electrons in the core."], "caution": "Some of these results are doubtful; see the notes after them.", "structure": {"cell": {"a": 8.83, "b": 4.383, "c": 9.929, "beta": 104.35}, "sites": [["Ag", "2e", 0.0814, 0.25, 0.0826], ["Sr", "2e", 0.1986, 0.25, 0.7524], ["Ho", "2e", 0.6786, 0.25, 0.6663], ["Te", "2e", 0.0928, 0.25, 0.3694], ["Te", "2e", 0.5656, 0.25, 0.3453], ["Te", "2e", 0.7381, 0.25, 0.9799]], "relaxed_in": "r²SCAN+rVV10", "before_relaxation": {"source": "a calculated one from the Alexandria database", "space_group": "P2_1/m", "cell": {"a": 8.927, "b": 4.419, "c": 10.039, "beta": 104.14}, "sites": [["Ag", "2e", 0.0827, 0.25, 0.0857], ["Sr", "2e", 0.1958, 0.25, 0.7527], ["Ho", "2e", 0.6774, 0.25, 0.667], ["Te", "2e", 0.0946, 0.25, 0.371], ["Te", "2e", 0.567, 0.25, 0.3463], ["Te", "2e", 0.7401, 0.25, 0.9801]]}}, "values": {"formation_energy_eV_per_atom": -1.419, "energy_above_hull_meV_per_atom": 0, "band_gap_eV": 0.87, "gap_is_direct": false, "least_direct_gap_eV": 0.95, "density_g_per_cm3": 6.63, "volume_Å3_per_atom": 31.03, "magnetic_order_without_4f_moments": "none", "formation_energy_with_spin_orbit_eV_per_atom": -1.406, "band_gap_with_spin_orbit_eV": 0.7, "least_direct_gap_with_spin_orbit_eV": 0.79, "dimensions_of_bonding": 3, "is_polar": false, "nearest_neighbours_Å": {"Ag–Te": 2.82, "Ho–Te": 3.03, "Sr–Te": 3.33}, "neighbours": {"Ag": "4 Te (1 at 2.82, 2 at 2.87 and 1 at 2.95 Å), 2 Ag at 2.90 Å and 2 Ho at 3.59 Å [AgTe₄ tetrahedron, angles 97 to 120°]", "Sr": "7 Te at 3.33 to 3.68 Å and 1 Ag at 3.67 Å", "Ho": "6 Te (1 at 3.03, 4 at 3.06 and 1 at 3.09 Å) and 2 Ag at 3.59 Å [HoTe₆ octahedron, angles 85 to 100°]", "Te1": "1 Ag at 2.82 Å, 2 Ho at 3.06 Å and 3 Sr (2 at 3.37 and 1 at 3.68 Å)", "Te2": "3 Ho (2 at 3.06 and 1 at 3.09 Å) and 2 Sr at 3.33 Å", "Te3": "3 Ag (2 at 2.87 and 1 at 2.95 Å), 1 Ho at 3.03 Å and 2 Sr at 3.38 Å"}, "lowest_mixture_of_other_formulas": [{"formula": "SrHo2Te4", "space_group": "Pnma", "share_of_atoms": 0.583, "formation_energy_eV_per_atom": -1.773, "structure_is_by_analogy": true}, {"formula": "Ag2Te", "space_group": "P2_1/c", "share_of_atoms": 0.25, "formation_energy_eV_per_atom": -0.081, "structure_is_from": "the Materials Project"}, {"formula": "SrTe", "space_group": "Fm-3m", "share_of_atoms": 0.167, "formation_energy_eV_per_atom": -2.04, "structure_is_from": "the Materials Project"}], "energy_above_that_mixture_meV_per_atom": -24}, "notes_on_the_results": {"notes": ["Through its 4 Te, Ag shares edges with 2 Ag, 3 Sr and 2 Ho, and corners with 2 Ag (Ag–Te–Ag 100°), 3 Sr and 1 Ho. Through its 7 Te, Sr shares faces with 2 Sr, edges with 3 Ag, 2 Sr and 4 Ho, and corners with 3 Ag and 6 Ho. Through its 6 Te, Ho shares edges with 2 Ag, 4 Sr and 4 Ho, and corners with 1 Ag and 6 Sr.", "The formation energy is relative to fcc Ag, fcc Sr (ferromagnetic in r²SCAN+rVV10, unlike the real metal; the moments lower that metal by about 8 meV per Sr atom), hcp Ho (taken without spin, though weak 5d moments would lower that metal by about 20 meV per atom in r²SCAN with 4f frozen) and trigonal Te.", "Another structure of this formula, one from OQMD in space group Pnma, lies 4 meV per atom below the crystal, which counts as a tie, and has nearly the same volume.", "No moments survive from a start with parallel spins.", "The band gap is indirect, from Γ to the zone-boundary point k = (0, 0, 0.5). The least direct gap lies at Γ. Here k is in the reciprocal axes of the conventional cell.", "In VASP's r²SCAN, the gap with spin–orbit coupling is 0.73 eV, against 0.90 eV without it. Its band edges weren't searched for again with spin–orbit coupling, so its gap with that may be too wide."], "on_the_method": {"known_error": "On compounds with a large volume per atom in our tests, it missed measured formation enthalpies by 0.06 eV per atom and volumes by 1.7% on average. Its competing phases and elements may have used any of our builds. Put on one zero, their energies agreed within 0.13 meV per atom in nine of ten, but about one magnetic run in fifty ended in another state."}}, "run_times": {"relaxation_and_ground_state": ["The learned potential PET-OMat, first guess at the structure, which DFT may not use (12 atoms): 11 s on 4 vCPUs (AMD EPYC).", "Our DFT code, r²SCAN+rVV10 single point (12 atoms, 24 k-points, spin-polarised): 36 s on 4 vCPUs (Intel Xeon).", "Our DFT code, r²SCAN+rVV10 single point, 2 runs (12 atoms): 14 s (144 k-points) and 14 s (100 k-points) on 16 vCPUs (Intel Xeon).", "Our DFT code, r²SCAN+rVV10 relaxation (12 atoms, 48 k-points, 5 steps): 14 s on 16 vCPUs (Intel Xeon).", "Our DFT code, r²SCAN+rVV10 single point with band energies, 2 runs (12 atoms, 72 k-points): 14 s (bands at 11 k-points) and 22 s (bands at 92 k-points) on 16 vCPUs (Intel Xeon)."]}}